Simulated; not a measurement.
{"film": "W", "face": "W(110)", "precursor": "W(C6H6)2", "co_reactants": ["O3", "H2"], "abbreviations": {"C6H6": "benzene, C6H6"}, "about": "A calculated cycle of thermal atomic layer deposition (ALD), in growth on one face of the film itself, so it says nothing of nucleation on another material. Its values are calculated, and use a measurement only where they say so. The precursor and the process may never have been tried, and volatility wasn't calculated. * marks an adsorbed species, (g) a gas and (s) a solid. Formulas show which atoms are joined, and no multiple bonds.", "caveat": "In rev-vdW-DF2's tests of this slab with Cl, CO and an adatom, a finer k-mesh than the energies' moved an energy of adsorption by up to 0.04 eV (2.1%), a wider cell (where the site was the same) by 0.010 eV (0.5%), and more held layers by 0.02 eV (0.8%), where the percentages are of those energies' mean size.", "series": ["Thermal ALD on W(110) with O3 and then H2, in which the metal's precursor changes", "Thermal ALD on W(110) from W(C6H6)2, in which the co-reactant changes", "Thermal ALD from W(C6H6)2 and O3 and then H2, in which the film or its face changes"], "conditions": "W(C6H6)2 at 10 Pa for 2 s, then O3 at 100 Pa for 10 s, then H2 at 100 Pa for 10 s, each followed by 5 s in vacuum.", "method": {"slab": "The slab was cut from the crystal at rev-vdW-DF2's lattice (a = 3.172 Å), and is 6.7 Å thick, with its lowest 50% of atoms held.", "dft": "Plane-wave PAW DFT in our DFT code. Each adsorbed fragment and each step was calculated alone on a slab about 11 to 14 Å wide. Learned potentials proposed poses and paths, and rev-vdW-DF2 gave the structures and the adsorbates' harmonic vibrations. r²SCAN+rVV10, optB88-vdW and RPBE are single points on those. optB88-vdW is close kin to rev-vdW-DF2, so their agreement shows little. RPBE has no dispersion, and can leave a molecule unbound on those structures, which acts as a false barrier to its landing, so its kinetics means little for bulky precursors.", "network": "The steps were listed by rule: the loss of each ligand, the scissions of small fragments, chosen transfers of H and of ligands, and the ways to volatile products. A step outside that list may be faster. A metal complex or silane that any of our cycles doses is taken only in the pose in which it lands, even where a step makes it on the face. Some have a form that is lower by 0.2 to about 2 eV, so such a step can be far too slow. A larger ligand breaks down only by the one or two routes that a rough search with the learned potential PET-MAD found easiest, and takes H in one order. That choice matters: for one Ru precursor, adding other cycles' carbon fragments cut the growth 7 to 600 times, and the precursor's own deposition thousands of times.", "rates": "Harmonic transition-state theory, on the adsorbates' own modes less a saddle's lowest, with those under 50 cm⁻¹ raised to that, and ideal gases with their full entropy. There's no tunnelling, and equivalent paths count once. Diffusion and a molecule's landing in its adsorbed state are assumed to have no barrier. An atom joins or leaves a solid, with no barrier, as a bare adatom. On a flat face a lone one usually lies well above the solid, so the last ligand may leave more easily at a real step or island. A metal atom can also do so with one of the face's O, as at a kink, and in a further run with one halogen. Either can give etching, which may or may not be real. Where DFT's layers of a compound film's own elements, or of Al or Zn, gather into islands, atoms also pass straight between those and the solids, which can speed etching as well as growth, though a step's values are a lone adatom's. Other atoms first have to leave theirs.", "simulation": "Our own mean-field rate equations, with 15 sites a nm² and nothing fitted to measurements, ran from the clean face for up to 100 cycles. Residues can go on building up for thousands, so even a growth that isn't marked as still changing may later fall, or stop. By-products never return, one with a metal, Si or B but no C or H leaves no faster than its vapour pressure in that functional allows (where it isn't also a reactant, and the calculated solids and 100 Pa of O2 can make it up; RPBE's is often many powers of ten above the others', and can give false etching), and the face keeps its structure. In a cycle, residues stay on top and block the face, and a solid that their chemical potentials favour is only noted. The precursor was also run by itself, on the steps that all its cycles on this face share, and once more with its metal's carbides, nitrides, oxides and phosphides free to grow and one atomic layer of the film within reach. Any carbon of its own can also become graphite, with no barrier, in a third such run, and in no other. In those three its own O, and its N except on a nitride, are crowded as its other fragments are. No other solid has a surface of its own, so the model can miss the growth of an oxide that ends a real window. The cycles ended sooner only where they repeated exactly, or were very slow to integrate. Any others are marked as still changing if their deposit varied by over 5% plus 0.005 atoms a nm² in the last 30, unless they swing. A swing's mean can depend on the time steps. Bare foreign adatoms that are under 1e-20 a site name no solid, unless the face also holds islands of them, or bare carbon chains.", "crowding": "A fragment's binding weakens as in DFT's layers of it, or of one with the same two or more atoms other than H, and steeply beyond the densest, which a small cell can make too sharp for a large ligand. Any other, and NH3, is raised by the layer's spreading pressure times its van der Waals footprint, and if it's volatile by at most its binding. Any attraction in DFT's layers is left out, unless single atoms gather into islands. A gas with a calculated vapour pressure counts as volatile above 1e-4 Pa, a sharp switch that can itself start or stop the growth. Only this cycle's own layers lend their curves, so another cycle on this face may crowd the same fragment differently. A molecule that may lie on top of the layer takes almost no room, so one that evaporates slowly can pile up past a layer. A metal complex's saddle is raised as its reactants are, and any other by the mean of its two sides. There are no hydrogen bonds between unlike species, so NH3 and H2O are hindered too much. In 5678 of our rev-vdW-DF2 calculations of a fragment or a saddle in a layer of another, made after this rule was chosen, the mean rise was 0.52 eV, and 0.80 eV by this rule, whose mean error was 0.50 eV (77% of the rises' mean size). 40% of those layers were of O, CO, Cl or F, and 75% on pure metals. A full layer can jam, since a step's products need their whole size in it, which can give a false lack of growth. Growth can be very sensitive to those sizes: making one residue 7% smaller cut one cycle's a hundredfold, and giving fragments that differ only in H their own sizes, in place of one, moved some onsets by over 200 K, in several functionals alike. The model also assumes that H crowds only H, that bare metal atoms crowd only each other, that a co-reactant's own O, N, halogen, Si, B, Al or Zn species crowd only each other (but for O beside a halide or oxide precursor), and that all the rest crowd each other. In DFT's layers those groups do crowd each other. The assumption stands in for a real layer's defects and for reactions on top of it, so the groups' amounts can add up to more than a real face holds. One further run has a single group. Where a layer was calculated in two cells, and its lone fragment binds more strongly in the wider one than in the narrower, that gain is left out, as is any smaller repulsion."}, "checks_against_measurements": ["This model missed our pass mark against published processes (70% of each outcome right, and temperatures within 50 K, better than guessing their median and 75% in order). So did an earlier version, whose cases guided its changes. It ran at its own doses, on flat faces, and is fitted to no case, but wasn't built blind to any. Growth counted, self-limited or not, at any temperature that the paper tried, unless one foreign solid stayed favoured. The figures are rev-vdW-DF2's. Its new cases are too few for a pass. Of 6 processes that grew the metal, it grew it in 3, but all of those are just old cases with one more dose. In 6 that grew an oxide or a nitride, it grew no metal, but nothing else either. For 7 precursors, its temperatures of decomposition were a mean 219 K from the published ones (42% of the absolute temperature; +162 K with its sign), or 120 K (23%; +40 K) if their carbon can become graphite, against 85 K for guessing their median. Many of the published ones are only upper bounds, and one is disputed. On the old cases, which are no test of the changes, it grew the metal in 19 of the 24 that did (RPBE in 4, and rev-vdW-DF2 in 2 if every adsorbate crowds every other), and wrongly in 3 of the 11 that didn't. It was off by 78 K (16%; +58 K) in 18 lowest reported temperatures of growth, against 47 K for guessing, and by 267 K (50%; +255 K) in 8 of decomposition, or 126 K (24%; +37 K) with graphite, against 86 K. Temperatures outside 50 to 650 °C count as those ends, and without graphite 9 of the 15 precursors didn't decompose below 650 °C. Most of the processes that grew the metal burn the ligands of Ru, Rh or Ir, and none confirms the model's growth from a chloride, or of a silicide or an aluminide.", "The model also missed our pass mark on published processes for Co, Cu, Ni, Pt, W and four nitrides, with no silicide or aluminide among them. They were listed beforehand, but the model was then changed after runs on closely related cycles, and a few weren't calculated. In rev-vdW-DF2 it grew the metal in 13 of 15 that did (7 if every adsorbate crowds every other, and 4 in RPBE), though two of those were only a Cu precursor's own decomposition. The count stayed at 13 until more of nitrogen's steps were added, which made it 14, but that came after these results had been seen, so the gain is no test. It grew the metal in just 2 of 12 more that had been set aside as poorer tests. It grew a conducting nitride in 2 of 10 that did, and only from 450 °C. Of 28 that gave an oxide, another nitride or nothing, it wrongly grew the conductor in 11 (4 with that crowding), and nothing in 14. With O₂ or O₃ as the only co-reactant, all 12 processes of Co, Cu, Ni and W really gave oxides, but it gave the metal in 7. It was off by a mean 122 K (23% of the absolute temperature; +89 K with its sign) in 11 lowest reported temperatures of growth, most of all on the nitrides, against 79 K for guessing their median. In 11 temperatures of decomposition, many only bounds and none on Cu or Ni, it was off by 264 K (51%; +264 K), or 135 K (26%; +84 K) with graphite, against 66 K. Those figures count as 650 °C the 2 that didn't grow below that, and the 7 that didn't decompose (1 with graphite).", "Against the tabulated enthalpies of 26 whole reactions of 12 precursors (halides, carbonyls and RuO₄), for each molecule of precursor, the mean absolute error was 1.57 eV (47% of the mean size) in rev-vdW-DF2, 1.59 (47%) in r²SCAN+rVV10, 1.94 (57%) in optB88-vdW and 1.76 (52%) in RPBE. Every one was too far uphill in every method, so the methods' spread doesn't show this error. VASP repeated three of them in all but RPBE, and was a further 0.05 to 0.36 eV uphill (2% to 13% of the error). In rev-vdW-DF2, 93 differences between them of over 0.3 eV (5.1 on average) were 15% off, and 95% had the right sign. So rev-vdW-DF2 missed our pass mark (0.5 eV and 15%). For 3 that burn two precursors' ligands, the mean absolute error was 5.53 eV (8.9% of the mean size) in rev-vdW-DF2, 4.46 (7.1%) in r²SCAN+rVV10, 5.67 (9.1%) in optB88-vdW and 4.88 (7.8%) in RPBE. So rev-vdW-DF2 missed our pass mark (the same).", "Against 15 barriers of small molecules on Ru, Rh, Ir and NiAl, derived from measurements (three are those of functionals that match molecular beams, one of them RPBE), the mean absolute error was 0.41 eV (46% of the mean size) in rev-vdW-DF2, 0.50 (55%) in r²SCAN+rVV10, 0.35 (39%) in optB88-vdW and 0.16 (18%) in RPBE. On average rev-vdW-DF2 put the 7 from the gas 0.56 eV (77%) too low, the 5 splittings on the surface 0.29 eV (31%) too low and the 3 recombinations 0.28 eV (22%) too high. In rev-vdW-DF2, 29 differences between them of over 0.2 eV (0.87 on average) were 58% off, and 86% had the right sign. So rev-vdW-DF2 missed our pass mark (0.2 eV and 25%, with differences under 50% off and 85% right in sign). RPBE met it. Trends between faces are barely tested. No measured case had a halogen, a precursor or a large ligand, or was on Mo or a silicide.", "Against 9 binding energies of H, O and small molecules on Ru, Rh and Ir, derived from measurements, the mean absolute error was 0.33 eV (29% of the mean size) in rev-vdW-DF2, 0.49 (43%) in r²SCAN+rVV10, 0.33 (29%) in optB88-vdW and 0.29 (25%) in RPBE. In rev-vdW-DF2, all of them were too strong. RPBE's error is mostly that of NH₃ and two alkanes, which it binds too weakly or not at all. In rev-vdW-DF2, 7 differences between them of over 0.2 eV (0.61 on average) were 25% off, and 100% had the right sign. So rev-vdW-DF2 missed our pass mark (0.2 eV and 25%, with differences under 50% off and 85% right in sign). Trends between faces are barely tested. No measured case had a halogen, a precursor or a large ligand, or was on Mo or a compound."], "this_network": {"fragments": 74, "steps": {"with a saddle": 125, "with an estimated top": 4, "dropped, since a fragment of theirs falls apart by itself": 1}, "layers": 11}, "how_steps_are_given": "Each functional's list is the reaction energy and the barrier (electronic, in eV), and log10 of the rate constant per second at 200, 300 and 400 °C. All are for the bare face, and count from reactants that lie apart, so crowding changes them. A rate is the constant times each reactant's coverage, and a landing's is for one site at its dose's pressure. The bonds and the prefactor are rev-vdW-DF2's, and the prefactor goes with the electronic barrier at 300 °C. The lists of fastest steps rank only scissions, chosen transfers and desorption, and not additions or most other reverse steps, which may be faster.", "cycle": {"simulation": "rev-vdW-DF2's at 350 °C", "outcome": "self-limited growth", "its last cycle's balance for each W atom, to two figures, without traces but with side reactions, which an endless supply of gas can make huge": "W(C6H6)2(g) + 6.8e+06 O3(g) → W(s) + 0.96 C6H6(g) + 6.2 CO2(g) + 0.78 H2(g) + 1e+07 O2(g) + 2.3 H2O(g)", "route": "One closed route along that cycle's net flows, for one unit of W. Others run beside it, so its net reaction needn't be the balance. On balance this route takes up no H2.", "net": {"reaction": "W(C6H6)2(g) + 15 O3(g) → W(s) + C6H6(g) + 6 CO2(g) + 15 O2(g) + 3 H2O(g)", "electronic energy, and free energy at 200, 300 and 400 °C with each gas at 1 bar, in eV": {"rev-vdW-DF2": [-53.02, -59.03, -60.35, -61.63], "r²SCAN+rVV10": [-60.23, -66.24, -67.56, -68.84], "optB88-vdW": [-53.89, -59.89, -61.21, -62.5], "RPBE": [-55.38, -61.38, -62.7, -63.99]}, "agreement": "The functionals agree on the sign at 300 °C, where they differ by up to 7.21 eV, or 11% of its mean size.", "by_other_methods": {"about": "Enthalpy at 298 K, partly from measurement. The gases and the solid's free atoms are in each method, in Gaussians, with rev-vdW-DF2's vibrations. The atoms condense by their elements' measured enthalpies of sublimation (CRC Handbook, 2000), and a compound forms from its elements in rev-vdW-DF2. It has no spin–orbit coupling, whose lowering of a heavy atom would put deposition further downhill. No rate or simulation uses it. Against the tabulated enthalpies of 12 reductions of gaseous halides and oxides by H₂, the mean absolute error was 0.46 eV (20% of the mean size) in ωB97M-V, 0.55 (23%) in ωB97M(2) and 0.35 (15%) in CCSD(T). So ωB97M-V missed our pass mark (0.5 eV and 15%). On the 26 reactions by which the slabs' methods were checked, the mean absolute error was 0.72 eV (21% of the mean size) in ωB97M-V, 0.85 (25%) in ωB97M(2) and 0.32 (9.4%) in CCSD(T). On the 3 that burn ligands, the mean absolute error was 1.68 eV (2.7% of the mean size) in ωB97M-V, 1.68 (2.7%) in ωB97M(2) and 0.32 (2.1%) in CCSD(T) (on the 1 that gave a value). No scored case had Rh or Ir.", "enthalpy_at_25_°C_eV": {"CCSD(T)": -58.36, "ωB97M-V": -63.38, "ωB97M(2)": -61.78}}}, "doses": [{"dose": "W(C6H6)2", "sum": "W(C6H6)2(g) → W(s) + C6H6(g) + 3 H2(g) + 3 C2*", "steps": [{"step": "W(C6H6)2(g) → W(C6H6)2*", "rev-vdW-DF2": [-1.89, 0.0, 3.6, 3.6, 3.6], "r²SCAN+rVV10": [-2.2, 0.0, 3.6, 3.6, 3.6], "optB88-vdW": [-1.69, 0.0, 3.6, 3.6, 3.6], "RPBE": [-0.03, 0.0, 1.2, 1.1, 1.2]}, {"step": "W(C6H6)2* → W(cyclo[CCHCHCHCHCH])(C6H6)* + H*", "rev-vdW-DF2": [-4.67, 0.62, 7.3, 8.2, 8.9], "r²SCAN+rVV10": [-5.17, 0.58, 7.7, 8.6, 9.2], "optB88-vdW": [-4.54, 0.68, 6.7, 7.7, 8.4], "RPBE": [-3.76, 0.66, 7.0, 7.9, 8.6], "bonds_at_the_saddle": "C–H 1.58 Å", "log10_prefactor": 13.7}, {"step": "W(cyclo[CCHCHCHCHCH])(C6H6)* → W(C6H6)* + cyclo[CCHCHCHCHCH]*", "rev-vdW-DF2": [0.29, 0.99, 2.4, 4.4, 5.8], "r²SCAN+rVV10": [0.24, 1.16, 0.7, 3.0, 4.6], "optB88-vdW": [0.33, 0.84, 4.1, 5.8, 7.0], "RPBE": [0.33, 0.49, 7.8, 8.9, 9.6], "bonds_at_the_saddle": "W–C 3.14 Å", "log10_prefactor": 13.2}, {"step": "W(C6H6)* → W* + C6H6*", "rev-vdW-DF2": [-0.04, 0.43, 8.0, 8.9, 9.5], "r²SCAN+rVV10": [-0.08, 0.52, 6.9, 8.0, 8.8], "optB88-vdW": [-0.1, 0.33, 9.0, 9.7, 10.2], "RPBE": [-0.19, 0.36, 8.7, 9.5, 10.0], "bonds_at_the_saddle": "W–C 3.37 Å", "log10_prefactor": 12.6}, {"step": "C6H6* → C6H6(g)", "rev-vdW-DF2": [2.53, 2.53, -10.4, -5.7, -2.4], "r²SCAN+rVV10": [2.95, 2.95, -14.9, -9.3, -5.5], "optB88-vdW": [2.29, 2.29, -7.8, -3.5, -0.6], "RPBE": [0.97, 0.97, 6.2, 8.0, 9.3], "log10_prefactor": 16.6}, {"step": "cyclo[CCHCHCHCHCH]* → CHCHCHCHCCH*", "rev-vdW-DF2": [-1.36, 0.68, 6.4, 7.5, 8.3], "r²SCAN+rVV10": [-1.63, 0.62, 7.0, 8.0, 8.8], "optB88-vdW": [-1.19, 0.76, 5.5, 6.8, 7.7], "RPBE": [-1.3, 0.73, 5.8, 7.0, 7.9], "bonds_at_the_saddle": "C–C 1.99 Å", "log10_prefactor": 13.5}, {"step": "CHCHCHCHCCH* → CHCCHCHCCH* + H*", "rev-vdW-DF2": [-1.1, 0.47, 8.9, 9.7, 10.2], "r²SCAN+rVV10": [-1.24, 0.48, 8.9, 9.7, 10.2], "optB88-vdW": [-1.13, 0.5, 8.7, 9.5, 10.0], "RPBE": [-1.23, 0.54, 8.2, 9.1, 9.8], "bonds_at_the_saddle": "C–H 1.46 Å", "log10_prefactor": 13.9}, {"step": "CHCCHCHCCH* → CHCCHCHC* + CH*", "rev-vdW-DF2": [-0.09, 1.0, 3.0, 4.8, 6.1], "r²SCAN+rVV10": [-0.24, 0.99, 3.1, 4.9, 6.2], "optB88-vdW": [-0.05, 1.05, 2.4, 4.3, 5.7], "RPBE": [-0.01, 1.13, 1.5, 3.6, 5.0], "bonds_at_the_saddle": "C–C 2.05 Å", "log10_prefactor": 13.6}, {"step": "CHCCHCHC* → CCHCHC* + CH*", "rev-vdW-DF2": [-0.34, 0.93, 4.2, 5.8, 7.0], "r²SCAN+rVV10": [-0.53, 0.94, 4.1, 5.8, 6.9], "optB88-vdW": [-0.33, 0.95, 4.0, 5.7, 6.9], "RPBE": [-0.42, 0.95, 4.0, 5.7, 6.9], "bonds_at_the_saddle": "C–C 2.03 Å", "log10_prefactor": 14.0}, {"step": "CCHCHC* → CCHCC* + H*", "rev-vdW-DF2": [-0.03, 0.98, 3.6, 5.2, 6.4], "r²SCAN+rVV10": [-0.11, 1.03, 3.1, 4.8, 6.0], "optB88-vdW": [0.05, 1.07, 2.7, 4.5, 5.7], "RPBE": [0.05, 1.08, 2.6, 4.4, 5.6], "bonds_at_the_saddle": "C–H 1.41 Å", "log10_prefactor": 13.9}, {"step": "CCHCC* → CHC* + C2*", "rev-vdW-DF2": [-1.31, 0.26, 10.4, 10.8, 11.1], "r²SCAN+rVV10": [-1.62, 0.16, 11.5, 11.7, 11.9], "optB88-vdW": [-1.29, 0.31, 9.8, 10.4, 10.7], "RPBE": [-1.33, 0.33, 9.7, 10.2, 10.6], "bonds_at_the_saddle": "C–C 1.80 Å", "log10_prefactor": 13.1}, {"step": "CHC* → C2* + H*", "rev-vdW-DF2": [-0.15, 1.0, 3.8, 5.5, 6.7], "r²SCAN+rVV10": [-0.28, 1.04, 3.5, 5.2, 6.4], "optB88-vdW": [-0.13, 1.04, 3.5, 5.2, 6.4], "RPBE": [-0.12, 1.08, 3.0, 4.9, 6.1], "bonds_at_the_saddle": "C–H 1.61 Å", "log10_prefactor": 14.3}, {"step": "CH* → C* + H*", "times": "2", "rev-vdW-DF2": [0.11, 1.28, 0.6, 2.8, 4.4], "r²SCAN+rVV10": [0.01, 1.27, 0.7, 2.9, 4.4], "optB88-vdW": [0.17, 1.33, 0.1, 2.3, 4.0], "RPBE": [0.25, 1.32, 0.2, 2.5, 4.1], "bonds_at_the_saddle": "C–H 1.58 Å", "log10_prefactor": 14.1}, {"step": "2 C* → C2*", "rev-vdW-DF2": [-0.17, 1.71, -4.8, -1.7, 0.5], "r²SCAN+rVV10": [-0.07, 1.87, -6.5, -3.1, -0.7], "optB88-vdW": [-0.24, 1.65, -4.1, -1.1, 1.0], "RPBE": [-0.37, 1.5, -2.5, 0.2, 2.2], "bonds_at_the_saddle": "C–C 2.04 Å", "log10_prefactor": 13.4}, {"step": "2 H* → H2*", "times": "3", "rev-vdW-DF2": [1.03, 1.07, 2.5, 4.6, 6.0], "r²SCAN+rVV10": [1.21, 1.23, 0.6, 3.0, 4.8], "optB88-vdW": [1.0, 1.05, 2.8, 4.7, 6.1], "RPBE": [1.01, 1.06, 2.7, 4.7, 6.1], "bonds_at_the_saddle": "H–H 1.05 Å", "log10_prefactor": 14.0}, {"step": "H2* → H2(g)", "times": "3", "rev-vdW-DF2": [0.43, 0.43, 10.3, 11.0, 11.5], "r²SCAN+rVV10": [0.58, 0.58, 8.8, 9.7, 10.4], "optB88-vdW": [0.37, 0.37, 11.0, 11.5, 11.9], "RPBE": [0.25, 0.25, 12.2, 12.6, 12.8], "log10_prefactor": 14.8}, {"step": "W* → W(s)", "reaction_energy_eV": {"rev-vdW-DF2": -1.3, "r²SCAN+rVV10": -1.36, "optB88-vdW": -1.22, "RPBE": -1.2}}]}, {"dose": "O3", "sum": "15 O3(g) + 3 C2* → 6 CO2(g) + 15 O2(g) + 3 O*", "steps": [{"step": "O3(g) → O2* + O*", "times": "15", "note": "No minimum was found for O3*, whose pieces stand for it.", "rev-vdW-DF2": [-7.22, 0.0, 5.1, 5.0, 5.0], "r²SCAN+rVV10": [-7.71, 0.0, 5.1, 5.0, 5.0], "optB88-vdW": [-7.33, 0.0, 5.1, 5.0, 5.0], "RPBE": [-6.45, 0.0, 5.1, 5.0, 5.0]}, {"step": "C2* + O* → CCO*", "times": "3", "rev-vdW-DF2": [2.29, 2.89, -17.4, -12.1, -8.3], "r²SCAN+rVV10": [2.57, 3.2, -20.7, -14.8, -10.6], "optB88-vdW": [2.31, 2.9, -17.4, -12.1, -8.3], "RPBE": [2.12, 2.87, -17.2, -11.9, -8.1], "bonds_at_the_saddle": "C–O 1.58 Å", "log10_prefactor": 13.4}, {"step": "CCO* → CO* + C*", "times": "3", "rev-vdW-DF2": [-0.27, 0.83, 4.9, 6.5, 7.6], "r²SCAN+rVV10": [-0.43, 0.89, 4.3, 6.0, 7.1], "optB88-vdW": [-0.26, 0.77, 5.6, 7.0, 8.0], "RPBE": [-0.22, 0.62, 7.2, 8.3, 9.2], "bonds_at_the_saddle": "C–C 1.76 Å", "log10_prefactor": 13.8}, {"step": "O2* → O2(g)", "times": "15", "rev-vdW-DF2": [1.62, 1.62, -0.9, 2.0, 4.0], "r²SCAN+rVV10": [1.41, 1.41, 1.3, 3.8, 5.5], "optB88-vdW": [1.65, 1.65, -1.2, 1.7, 3.7], "RPBE": [1.17, 1.17, 3.9, 5.9, 7.3], "log10_prefactor": 16.2}, {"step": "C* + O* → CO*", "times": "3", "rev-vdW-DF2": [1.85, 2.49, -13.0, -8.4, -5.2], "r²SCAN+rVV10": [2.06, 2.76, -15.9, -10.8, -7.2], "optB88-vdW": [1.81, 2.45, -12.6, -8.0, -4.9], "RPBE": [1.53, 2.36, -11.6, -7.2, -4.2], "bonds_at_the_saddle": "C–O 1.88 Å", "log10_prefactor": 13.5}, {"step": "CO* + O* → CO2*", "times": "6", "rev-vdW-DF2": [1.52, 1.69, -5.3, -2.2, 0.0], "r²SCAN+rVV10": [1.7, 1.89, -7.4, -3.9, -1.4], "optB88-vdW": [1.53, 1.68, -5.2, -2.1, 0.1], "RPBE": [1.56, 1.71, -5.5, -2.4, -0.1], "bonds_at_the_saddle": "C–O 1.69 Å", "log10_prefactor": 12.7}, {"step": "CO2* → CO2(g)", "times": "6", "rev-vdW-DF2": [1.63, 1.63, -0.7, 2.3, 4.4], "r²SCAN+rVV10": [1.89, 1.89, -3.5, 0.0, 2.4], "optB88-vdW": [1.58, 1.58, -0.2, 2.7, 4.7], "RPBE": [0.7, 0.7, 9.2, 10.4, 11.3], "log10_prefactor": 16.6}]}, {"dose": "H2", "sum": "3 H2(g) + 3 O* → 3 H2O(g)", "steps": [{"step": "H2(g) → H2*", "times": "3", "rev-vdW-DF2": [-0.43, 0.0, 5.8, 5.7, 5.7], "r²SCAN+rVV10": [-0.58, 0.0, 5.8, 5.7, 5.7], "optB88-vdW": [-0.37, 0.0, 5.8, 5.7, 5.7], "RPBE": [-0.25, 0.0, 5.8, 5.7, 5.7]}, {"step": "H2* → 2 H*", "times": "3", "rev-vdW-DF2": [-1.03, 0.04, 13.0, 13.1, 13.0], "r²SCAN+rVV10": [-1.21, 0.02, 13.0, 13.1, 13.1], "optB88-vdW": [-1.0, 0.06, 12.9, 12.9, 12.9], "RPBE": [-1.01, 0.05, 13.0, 13.0, 13.0], "bonds_at_the_saddle": "H–H 1.05 Å", "log10_prefactor": 13.4}, {"step": "H* + O* → OH*", "times": "3", "rev-vdW-DF2": [1.28, 1.82, -5.5, -2.1, 0.2], "r²SCAN+rVV10": [1.41, 1.96, -6.9, -3.3, -0.8], "optB88-vdW": [1.27, 1.85, -5.8, -2.4, 0.0], "RPBE": [1.29, 1.79, -5.1, -1.8, 0.5], "bonds_at_the_saddle": "O–H 1.16 Å", "log10_prefactor": 13.9}, {"step": "OH* + H* → H2O*", "times": "3", "rev-vdW-DF2": [1.32, 1.77, -4.9, -1.6, 0.7], "r²SCAN+rVV10": [1.53, 1.97, -6.9, -3.3, -0.8], "optB88-vdW": [1.3, 1.81, -5.2, -1.9, 0.4], "RPBE": [1.08, 1.69, -4.0, -0.9, 1.3], "bonds_at_the_saddle": "O–H 1.18 Å", "log10_prefactor": 14.0}, {"step": "H2O* → H2O(g)", "times": "3", "rev-vdW-DF2": [0.72, 0.72, 8.2, 9.3, 10.1], "r²SCAN+rVV10": [0.86, 0.86, 6.7, 8.2, 9.1], "optB88-vdW": [0.72, 0.72, 8.2, 9.4, 10.1], "RPBE": [0.33, 0.33, 12.4, 12.8, 13.1], "log10_prefactor": 15.7}]}]}, "competing_reactions": {"fastest_steps_of_each_reactant_and_ligand": {"W(C6H6)2*": [{"step": "W(C6H6)2* → W(cyclo[CCHCHCHCHCH])(C6H6)* + H*", "values": "as above"}, {"step": "W(C6H6)2* → W(C6H6)* + C6H6*", "note": "Its top isn't a converged saddle, but is held where a learned potential's was.", "rev-vdW-DF2": [-4.34, 2.4, 4.0, 5.1], "r²SCAN+rVV10": [-4.84, 0.85, 3.0, 4.5, 5.5], "optB88-vdW": [-4.17, 0.89, 2.6, 4.1, 5.2], "RPBE": [-3.4, 0.77, 3.9, 5.2, 6.2], "log10_prefactor": 12.0}, {"step": "W(C6H6)2* + O* → W(cyclo[CCHCHCHCHCH])(C6H6)* + OH*", "rev-vdW-DF2": [-3.38, 1.33, -0.5, 1.7, 3.3], "r²SCAN+rVV10": [-3.76, 1.44, -1.7, 0.7, 2.5], "optB88-vdW": [-3.27, 1.35, -0.8, 1.5, 3.1], "RPBE": [-2.47, 1.38, -1.1, 1.3, 2.9], "bonds_at_the_saddle": "C–H 1.45 Å, H–O 1.18 Å", "log10_prefactor": 13.4}, {"step": "W(C6H6)2* → W(C6H6)2(g)", "rev-vdW-DF2": [1.89, 1.89, -4.3, -0.8, 1.7], "r²SCAN+rVV10": [2.2, 2.2, -7.7, -3.6, -0.7], "optB88-vdW": [1.69, 1.69, -2.2, 1.0, 3.2], "RPBE": [0.03, 0.03, 13.0, 13.1, 13.1], "log10_prefactor": 15.8}], "H2*": [{"step": "H2* → 2 H*", "values": "as above"}, {"step": "H2* → H2(g)", "values": "as above"}], "C6H6*": [{"step": "C6H6* → cyclo[CCHCHCHCHCH]* + H*", "rev-vdW-DF2": [-0.04, 0.84, 5.8, 7.1, 8.1], "r²SCAN+rVV10": [-0.09, 5.1, 6.5, 7.6], "optB88-vdW": [-0.04, 0.87, 5.5, 6.9, 7.9], "RPBE": [-0.03, 0.89, 5.3, 6.7, 7.7], "bonds_at_the_saddle": "C–H 1.68 Å", "log10_prefactor": 14.5}, {"step": "C6H6* → CHCHCHCHCHCH*", "rev-vdW-DF2": [-0.45, 0.97, 3.1, 4.8, 6.0], "r²SCAN+rVV10": [-0.64, 0.99, 2.8, 4.6, 5.8], "optB88-vdW": [-0.32, 1.0, 2.7, 4.5, 5.7], "RPBE": [-0.34, 1.0, 2.7, 4.4, 5.7], "bonds_at_the_saddle": "C–C 1.96 Å", "log10_prefactor": 13.3}, {"step": "C6H6* + O* → cyclo[CCHCHCHCHCH]* + OH*", "rev-vdW-DF2": [1.24, 1.49, -2.0, 0.6, 2.4], "r²SCAN+rVV10": [1.31, 1.59, -3.1, -0.3, 1.7], "optB88-vdW": [1.23, 1.54, -2.5, 0.2, 2.0], "RPBE": [1.26, 1.58, -3.0, -0.2, 1.7], "bonds_at_the_saddle": "C–H 1.58 Å, H–O 1.16 Å", "log10_prefactor": 13.7}, {"step": "C6H6* → C6H6(g)", "values": "as above"}]}, "the_precursor_alone": {"about": "One dose and purge of the precursor on the clean face at 400 °C, in rev-vdW-DF2's simulation.", "gases_given_off_less_taken_up_per_nm2": {"H2(g)": 7.0, "W(C6H6)2(g)": -1.5, "C6H6(g)": 0.73}, "left_on_each_nm2": {"C2*": 7.0}, "one_of_its_routes": "W(C6H6)2(g) → W(s) + C6H6(g) + 3 H2(g) + 3 C2*", "steps": [{"step": "W(C6H6)2(g) → W(C6H6)2*", "values": "as above"}, {"step": "W(C6H6)2* → W(cyclo[CCHCHCHCHCH])(C6H6)* + H*", "values": "as above"}, {"step": "W(cyclo[CCHCHCHCHCH])(C6H6)* → W(C6H6)* + cyclo[CCHCHCHCHCH]*", "values": "as above"}, {"step": "W(C6H6)* → W* + C6H6*", "values": "as above"}, {"step": "C6H6* → C6H6(g)", "values": "as above"}, {"step": "cyclo[CCHCHCHCHCH]* → CHCHCHCHCCH*", "values": "as above"}, {"step": "CHCHCHCHCCH* → CHCCHCHCCH* + H*", "values": "as above"}, {"step": "CHCCHCHCCH* → CHCCHCHC* + CH*", "values": "as above"}, {"step": "CHCCHCHC* → CCHCHC* + CH*", "values": "as above"}, {"step": "CCHCHC* → CCHCC* + H*", "values": "as above"}, {"step": "CCHCC* → CHC* + C2*", "values": "as above"}, {"step": "CHC* → C2* + H*", "values": "as above"}, {"step": "CH* → C* + H*", "times": "2", "values": "as above"}, {"step": "2 C* → C2*", "values": "as above"}, {"step": "2 H* → H2*", "times": "3", "values": "as above"}, {"step": "H2* → H2(g)", "times": "3", "values": "as above"}, {"step": "W* → W(s)", "values": "as above"}]}, "by_thermodynamics": {"about": "Each reactant's most favourable overall reaction by itself or with the film, whatever its rate, among the calculated solids and this network's gases, by rev-vdW-DF2's free energy at 300 °C.", "W(C6H6)2": {"reaction": "11 W(s) + W(C6H6)2(g) → 12 WC(s) + 6 H2(g)", "electronic energy, and free energy at 200, 300 and 400 °C with each gas at 1 bar, in eV": {"rev-vdW-DF2": [-8.59, -12.39, -12.88, -13.36], "r²SCAN+rVV10": [-8.09, -11.89, -12.38, -12.86], "optB88-vdW": [-8.11, -11.91, -12.4, -12.88], "RPBE": [-4.4, -8.21, -8.69, -9.18]}, "agreement": "The functionals agree on the sign at 300 °C, where they differ by up to 4.19 eV, or 36% of its mean size."}, "O3": {"reaction": "1.085 W(s) + O3(g) → 0.06383 W17O47(s)", "electronic energy, and free energy at 200, 300 and 400 °C with each gas at 1 bar, in eV": {"rev-vdW-DF2": [-10.59, -9.59, -9.39, -9.2], "r²SCAN+rVV10": [-11.29, -10.28, -10.08, -9.89], "optB88-vdW": [-11.06, -10.06, -9.86, -9.67], "RPBE": [-9.61, -8.6, -8.4, -8.21]}, "agreement": "The functionals agree on the sign at 300 °C, where they differ by up to 1.68 eV, or 18% of its mean size."}, "H2": "none"}, "decomposition_in_the_gas": {"method": "Single points in Gaussian bases in our DFT code, on PBE0-D3(BJ) structures, for the single steps that a search with the learned potential OrbMol-v2 found likeliest. Saddles have transition-state theory's rates, and bonds that break without one a ceiling, from rejoining at every collision. The rates are for 10 Pa of the vapour in 100 Pa of N2, and are forward ones alone, so less is lost where the products rejoin. Surfaces, chains and routes of several steps aren't counted, and can be far faster. Against 5 measured rates of silanes' and aluminium alkyls' eliminations at high pressure, the rates were off by a mean factor of 18.1 in ωB97M-V, 19.8 in PBE0-D3(BJ) and 86.0 in r²SCAN-D4. As free-energy barriers, in ωB97M-V, 8 differences between them of over 0.2 eV (0.68 on average) were 29% off, and 100% had the right sign. So ωB97M-V missed our pass mark (tenfold, with differences under 50% off and 85% right in sign). No transition metal's rate was checked, nor the slowing at low pressure. These rates aren't in the simulation.", "W(C6H6)2": {"fastest_at_400_°C": "W(C6H6)2 → W(C6H6) + C6H6", "log10 of a ceiling on the calculated channels' forward rate per second at 200, 300 and 400 °C": {"ωB97M-V": [-22.9, -15.5, -10.2], "PBE0-D3(BJ)": [-22.8, -15.4, -10.2], "r²SCAN-D4": [-22.5, -15.1, -10.0], "ωB97M(2)": [-27.0, -18.9, -13.1]}}, "O3": {"fastest_at_400_°C": "O3 → O2 + O", "log10 of a ceiling on the calculated channels' forward rate per second at 200, 300 and 400 °C": {"ωB97M-V": [0.5, 1.8, 2.7], "PBE0-D3(BJ)": [0.5, 1.8, 2.7], "r²SCAN-D4": [-1.4, 0.2, 1.4], "ωB97M(2)": [0.3, 1.6, 2.5], "CCSD(T)": [-1.6, 0.1, 1.3]}}, "H2": {"fastest_at_400_°C": "H2 → 2 H", "log10 of a ceiling on the calculated channels' forward rate per second at 200, 300 and 400 °C": {"ωB97M-V": [-39.8, -31.6, -25.8], "PBE0-D3(BJ)": [-38.0, -30.1, -24.5], "r²SCAN-D4": [-39.4, -31.3, -25.6], "ωB97M(2)": [-39.8, -31.6, -25.8], "CCSD(T)": [-40.2, -31.9, -26.1]}}}}, "simulated_growth": {"about": "Simulated every 25 °C. Growth is the metal's atoms a nm² in the last cycle, and counts from 0.15. It's unlimited, as in chemical vapour deposition, if it's over 30 or if a dose of the precursor by itself still deposits over a quarter as much after 200 to 1,900 s of it, on the shared steps, which lack any traps or routes that this cycle's add. That deposit may then still be changing, by tenfold or more. What one reactant deposits otherwise is named at about that share, and etching is a net loss of the metal. Such rates assume an endless supply of gas. Self-limited growth needn't be saturated, since the cycle may clear the residues that stop a reactant by itself. A window is where growth is self-limited, the metal's share of the deposit is within 9 at.% of the film's, the precursor doesn't go on depositing with its residues, and no foreign solid is named. One is named only if it's favoured at the end of every dose (in unlimited growth, of the precursor's), among the elements and the incomplete set of compounds, nearly all binary, that were calculated. The face also has to hold over one atom a nm² of each of its foreign elements, even if only in whole ligands, so a solid may be favoured within a window too. Of several, the one that gains most for each of its atoms is named, though another may be more stable. All four functionals put every checked deposition from a halide, a carbonyl or RuO4 too far uphill, by about half of its enthalpy's mean size, so a lack of growth, or etching, may be false even where they agree.", "doubt": "The precursor's carbon has no sink in the model's main runs, so any that stays shuts the face, and limits the growth by assumption. A lack of deposition by the precursor alone, or a window's upper end, is therefore no sign that it's stable. In the other limit, if its carbon can also become graphite with no barrier, which may be too easy, the precursor alone first goes on depositing at 200 °C in rev-vdW-DF2. Only bare C atoms and chains become graphite, so any other fragments can jam the face, and delay that by over 100 K. Near or below the simulated amounts of O*, DFT's layers rebuild the face or react, so their saturation is unsure, and a real face may go on reacting. Whether rev-vdW-DF2 has a window rests on which adsorbates are assumed to crowd each other.", "rev-vdW-DF2": {"outcomes": {"50 to 275 °C": "no growth of W, with solid W17O47 favoured", "300 to 650 °C": "self-limited growth"}, "°C": [100, 150, 200, 250, 300, 350, 400], "W in a cycle": [0, 0, 0, 0, 2.1, 2.2, 2.0], "W from the precursor alone, with no sink for its carbon": [0, 0, 0, 0, 0, 0, 0], "W from the precursor alone, if its residues can form solids, and its carbon graphite, with no barrier": [0, 0, 3.9, 260, 720, 500, 290], "earlier_cycles_that_did_grow_where_the_last_doesn't,_if_ten_or_more": {"275 °C": 57}, "C left in broken ligands by its first dose": [8.3, 8.3, 8.3, 15, 14, 14, 14], "at_275_°C_where_the_cycles_give_no_growth": {"left_on_each_nm2": {"O*": 14, "WO(C6H6)*": 1.9}}}, "r²SCAN+rVV10": {"outcomes": {"50 °C": "no growth of W, with solid W17O47 favoured", "75 °C": "no growth of W, with solid WO3 favoured", "100 °C": "no growth of W, with solid W17O47 favoured", "125 °C": "no growth of W, with solid WO3 favoured", "150 to 325 °C": "no growth of W, with solid W17O47 favoured", "350 to 400 °C": "self-limited growth, with solid WO2 favoured", "425 to 650 °C": "self-limited growth"}, "°C": [100, 150, 200, 250, 300, 350, 400], "W in a cycle": [0, 0, 0, 0, 0, 1.2, 2.2], "W from the precursor alone, with no sink for its carbon": [0, 0, 0, 0.021, 0, 0, 0], "W from the precursor alone, if its residues can form solids, and its carbon graphite, with no barrier": [0, 0, 0.024, 1.6, 90, 140, 100], "still_changing_in_the_last_cycle": "350 °C", "earlier_cycles_that_did_grow_where_the_last_doesn't,_if_ten_or_more": {"300 °C": 39, "325 °C": 60}, "C left in broken ligands by its first dose": [8.3, 8.3, 8.3, 12, 13, 14, 14], "at_325_°C_where_the_cycles_give_no_growth": {"left_on_each_nm2": {"O*": 14, "WO(C6H6)*": 1.9, "H*": 0.57}, "most_limiting_step": "2 OH* → H2O* + O*, in the dose and purge of H2. Its barrier on the bare face is 0.45 eV. Made ten times faster both ways, it raises the growth a few cycles later from 7.6e-08 to 0.00018, the most of 2 tried that pile up no residue. Over the last 20 of 200 more cycles the mean growth is 0.00018 with that haste, and 8e-08 without."}}, "optB88-vdW": {"outcomes": {"50 to 275 °C": "no growth of W, with solid W17O47 favoured", "300 °C": "self-limited growth, with solid W17O47 favoured", "325 to 650 °C": "self-limited growth"}, "°C": [100, 150, 200, 250, 300, 350, 400], "W in a cycle": [0, 0, 0, 0, 1.9, 2.0, 1.9], "W from the precursor alone, with no sink for its carbon": [0, 0, 0, 0, 0, 0, 0], "W from the precursor alone, if its residues can form solids, and its carbon graphite, with no barrier": [0, 1.4, 15, 140, 180, 120, 79], "C left in broken ligands by its first dose": [8.3, 14, 14, 14, 13, 13, 13], "at_275_°C_where_the_cycles_give_no_growth": {"left_on_each_nm2": {"O*": 17, "WO(C6H6)*": 1.9}}}, "RPBE": {"outcomes": {"50 to 175 °C": "no growth of W, with solid WO3 favoured", "200 to 375 °C": "no growth of W, with solid W17O47 favoured", "400 to 650 °C": "no growth of W"}, "°C": [100, 150, 200, 250, 300, 350, 400], "W in a cycle": [0, 0, 0, 0, 0, 0.0059, 0.013], "W from the precursor alone, with no sink for its carbon": [0, 0, 0, 0, 0, 0, 0.0057], "W from the precursor alone, if its residues can form solids, and its carbon graphite, with no barrier": [0, 0, 0, 0, 0, 0, 0.0057], "C left in broken ligands by its first dose": [0, 0, 0, 0.0078, 0.019, 0.04, 0.078], "at_400_°C_where_the_cycles_give_no_growth": {"left_on_each_nm2": {"O*": 14}, "most_limiting_step": "W(C6H6)2* → W(cyclo[CCHCHCHCHCH])(C6H6)* + H*, in the dose and purge of W(C6H6)2. Its barrier on the bare face is 0.66 eV. Made ten times faster both ways, it raises the growth a few cycles later from 0.013 to 0.12, the most of 27 tried that pile up no residue. Over the last 20 of 200 more cycles the mean growth is 0.12 with that haste, and 0.013 without."}}, "rev-vdW-DF2, if every adsorbate crowds every other": {"50 to 75 °C": "no growth of W, with solid W17O47 favoured", "100 to 150 °C": "no growth of W", "175 to 225 °C": "no growth of W, with solid C favoured", "250 °C": "no growth of W, with solid W17O47 favoured", "275 °C": "no growth of W, with solid C favoured", "300 to 650 °C": "no growth of W, with solid W17O47 favoured"}}, "one_simulated_cycle": {"about": "Cycle 3 of rev-vdW-DF2's simulation at 350 °C, on each nm². Only the largest amounts are given.", "doses": [{"dose": "W(C6H6)2", "gases_given_off_less_taken_up": {"H2(g)": 7.0, "W(C6H6)2(g)": -2.2, "C6H6(g)": 2.2, "CO(g)": 0.051}, "left_after_its_purge": {"O*": 14, "C2*": 6.9, "C*": 0.1}}, {"dose": "O3", "gases_given_off_less_taken_up": {"O2(g)": 23000000, "O3(g)": -15000000, "CO2(g)": 14}, "left_after_its_purge": {"O*": 19}}, {"dose": "H2", "gases_given_off_less_taken_up": {"H2(g)": -5.3, "H2O(g)": 5.3}, "left_after_its_purge": {"O*": 14}}]}, "simulated_window_up_to_400_°C": {"rev-vdW-DF2": "300 to 400 °C", "r²SCAN+rVV10": "none", "optB88-vdW": "325 to 400 °C", "RPBE": "none", "agreement": "The functionals disagree on whether there is one.", "rev-vdW-DF2, if every adsorbate crowds every other": "none", "what the precursor's own deposition leaves of each window if its carbon can also become graphite with no barrier": {"rev-vdW-DF2": "none", "optB88-vdW": "none"}, "caveat": "Within rev-vdW-DF2's window, a long dose of the precursor by itself favours solid WC. It might go on decomposing on that solid, which the model can't show, so a real window may end far lower.", "solids_within_a_cycle": "At 350 °C rev-vdW-DF2 favours solid WC after W(C6H6)2, by 0.44 eV an atom; and W17O47 after O3, by 1.85 eV an atom; and W17O47 after H2, by 0.49 eV an atom. The model keeps such atoms on top, for another dose to remove, so a real film may be less pure, or that solid.", "self-limited growth, without the window's other conditions": {"rev-vdW-DF2": "300 to 400 °C", "r²SCAN+rVV10": "350 to 400 °C", "optB88-vdW": "300 to 400 °C", "RPBE": "none"}}}